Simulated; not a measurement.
{"formula": "MoGa5", "space_group": "P6_322", "property": "orbital make-up of the electronic states", "method": {"name": "r²SCAN, with Löwdin's projections of the states", "program": "our DFT code", "known_error": "In our tests on 61 crystals, our DFT code and VASP agreed within 0.05 eV on a centre and 1 point on a share nine times in ten, but another choice of orbitals often changes a share by 10 to 60% of itself, and typically moves a centre by 0.1 eV, or by 0.3 for an early metal's d and 0.7 for a metal's p."}, "notes": ["Our DFT code projects the states on free atoms' orbitals, made orthogonal by Löwdin's method, and our own script averages over energy, so counts and shares are approximate.", "A shell's centre is the mean energy of the middle 80% of its filled states, over all its element's atoms, and its marks are the means around their 10% and 90% points. Its count includes its share of the bonds, so a formally empty shell has one too.", "Energies are from the Fermi level, and states are counted down to −17 eV. A shell may have gaps between its marks, so its centre is a mean and needn't be a level. Weight in a distant band can pull a mark far out, and the centre too.", "Densities of states are of both spins, and are converged to about 5%, except beside narrow peaks and in dips. Those at the Fermi level are averaged over about 0.1 eV, so beside a steep edge they take in its tail.", "The rest of the states lies in shells that aren't named, such as most elements' outer s, or in no orbital, as between the atoms. Most metals' empty p shells aren't projected on, so their neighbours' counts and shares take in part of that weight."], "caution": "The crystal's structure or ground state is in some doubt; see the notes after the results.", "values": {"filled_shells": {"Mo 4d": {"electrons_per_atom": 5.6, "centre_eV": -2.16, "lower_mark_eV": -5.6, "upper_mark_eV": -0.8}, "Ga 4s": {"electrons_per_atom": 1.0, "centre_eV": -6.28, "lower_mark_eV": -10.9, "upper_mark_eV": -1.6}, "Ga 4p": {"electrons_per_atom": 1.9, "centre_eV": -4.64, "lower_mark_eV": -9.8, "upper_mark_eV": -1.2}}, "states_at_the_fermi_level_per_eV_per_atom": 0.14, "mean_states_per_eV_per_atom_in_ranges_from_the_fermi_level": {"−1.5 to 0 eV": 0.47, "−0.3 to 0 eV": 0.14, "0 to 0.3 eV": 0.17, "0 to 1.5 eV": 0.36}, "shares_at_the_fermi_level_percent": {"Mo 4d": 51, "Ga 4p": 35, "Ga 4s": 11, "the rest": 2}, "states_at_the_fermi_level_per_eV_per_atom_of_its_element": {"Mo 4d": 0.42, "Ga 4s": 0.018, "Ga 4p": 0.058}}, "structure": {"cell": {"a": 4.954, "c": 8.794}, "sites": [["Mo", "2c", "1/3", "2/3", 0.25], ["Ga", "2b", 0, 0, 0.25], ["Ga", "2d", "1/3", "2/3", 0.75], ["Ga", "6g", 0.6547, 0, 0]], "relaxed_in": "r²SCAN", "starting_structure": "a calculated one from the Alexandria database"}, "ground_state": {"method": "r²SCAN", "program": "our DFT code", "energy_above_hull_meV_per_atom": 112, "magnetic_order": "none"}, "notes_on_the_results": {"notes": ["Within 1.5 eV of the Fermi level the density of states, per eV and atom and averaged over about 0.1 eV, is highest (1.00) at −1.35 eV. It stays above half of that from −2.08 to −0.68 eV, which reaches beyond those 1.5 eV. Within 1.5 eV of the Fermi level it is lowest (0.14) at the Fermi level.", "The remaining notes are on the crystal's structure and ground state.", "Another structure of this formula, one built by analogy with a form of MoAl₅, in space group R-3c, lies 5 meV per atom below the crystal."]}, "run_times": {"this_property": ["Our DFT code, r²SCAN single point with density of states (12 atoms, 256 k-points, 1,800-point k-mesh for the density of states): 58 s on 16 vCPUs (Intel Xeon)."]}}